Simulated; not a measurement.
{"formula": "K2AgAsBr6", "space_group": "R-3", "property": "spin–orbit splittings at the band edges", "method": {"name": "r²SCAN with spin–orbit coupling", "program": "dft", "known_error": "In our tests on 11 semiconductors with no atom heavier than tellurium, r²SCAN's split-off energies were typically 5% under the measured ones (in Carrier and Wei, arXiv:cond-mat/0403409), while its gaps are usually too narrow, and its spin splittings have had only one test against measurement (Sakano et al., arXiv:1205.3005)."}, "notes": ["The bands, and so the gap, were made self-consistent with spin–orbit coupling, with no atom moved.", "The crystal has an inversion, which with time reversal keeps every level twofold, so no band's spins are split.", "Coordinates of k are in the reciprocal axes of the conventional cell.", "The remaining notes are on the crystal's structure and ground state.", "r²SCAN+rVV10 puts Cu's and Ag's filled d levels too high, so such a compound's gap is typically 1 to 2 eV too narrow, and can close."], "structure": {"cell": {"a": 7.643, "c": 17.87}, "sites": [["K", "6c", 0, 0, 0.2491], ["Ag", "3a", 0, 0, 0], ["As", "3b", 0, 0, 0.5], ["Br", "18f", 0.0133, 0.4352, 0.2505]], "relaxed_in": "r²SCAN+rVV10", "starting_structure": "a calculated one from the Alexandria database"}, "values": {"r²SCAN_gap_without_the_coupling_eV": 1.4, "r²SCAN_gap_with_the_coupling_eV": 1.38, "valence_top_at": "zone-boundary point k = (0, 0.5, 1)", "conduction_bottom_at": "zone-boundary point k = (0.5, 0, 0.5)", "valence_spin_splitting_meV": 0, "valence_spin_splitting_coefficient_α_eV_Å": 0, "conduction_spin_splitting_meV": 0, "conduction_spin_splitting_coefficient_α_eV_Å": 0}, "ground_state": {"method": "r²SCAN+rVV10", "program": "dft", "energy_above_hull_meV_per_atom": 15, "magnetic_order": "none"}, "notes_on_the_results": {"notes": ["Without the coupling, neither edge is a threefold level that lies clear of the other bands, so no split-off energy is given.", "The remaining notes are on the crystal's structure and ground state.", "The crystal's relaxation began in space group R3 with 10 atoms in the primitive cell, and ended within 0.03 Å of the higher symmetry of space group R-3."]}, "run_times": {"this_property": ["r²SCAN single point, 2 runs (10 atoms): 6 s (3×3×3 k-mesh) and 31 s (5×5×5 k-mesh) on 4 vCPUs (Intel Xeon).", "r²SCAN single point with band energies, 3 runs (10 atoms, 3×3×3 k-mesh): from 10 s (bands at 15 k-points) to 28 s (bands at 42 k-points) on 4 vCPUs (Intel Xeon), summing to 54 s.", "r²SCAN+SOC single point with band energies (10 atoms, 3×3×3 k-mesh, with a search for the band edges over many further k-points): 11 s on 16 vCPUs (Intel Xeon).", "Together these used 9.0 vCPU-minutes."]}}